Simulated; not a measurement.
{"formula": "Ga2AlSb3", "space_group": "I-4m2", "property": "doping limits", "method": {"name": "r²SCAN+rVV10 supercells of the charged native defects, at one k-point, corrected for their size, and set against HSE06's band edges", "program": "VASP 6.6.1, with our DFT code for the band edges and the permittivity, and pydefect 0.10.1 for the correction", "known_error": "Where two crystals' limits differed by 0.75 eV or more, the one with the lower value had reached the higher measured carrier density in 26 of 26 p-type pairs, mostly against three oxides, and 36 of 47 n-type ones, and in wide gaps the limits can be too hopeful by 0.7 eV or more."}, "notes": ["The limits are from vacancies of Ga, Al and Sb; interstitial Ga, Al and Sb; the antisites Sb on Ga, Sb on Al, Ga on Sb, Ga on Al and Al on Sb. Net charges are in brackets, with any spin. With its electrons paired, each is taken at its usual charges, or, if it has none, at growing charges of both signs, up to one that is too great for it, and beyond 4 only as far as its ions' full charges lead. Unpaired electrons are tried where one of those states has a level for them. A listed state needn't be the defect's stable one anywhere in the gap, and at a high charge may include carriers that the host traps beside it. The supercell has 54 atoms, and its images lie 13.0 Å apart. There, at one mean-value k-point, away from Γ, VASP relaxed 57 defect structures with PBEsol, and then, with r²SCAN+rVV10, each defect's best at each charge that it held. A relaxation stops, often at its first step in the second functional, once it is predicted to gain under 4 meV more in the first or 8 meV in the second, and that gain is counted. One that runs out of steps may have up to 50 meV left. The size correction (after Kumagai and Oba) uses a static permittivity of 14.3 to 14.4 by axis.", "A limit is the Fermi level at which the first of these native defects costs nothing, and says nothing of whether a dopant dissolves or is shallow.", "The remaining notes are on the crystal's structure and ground state.", "Without spin–orbit coupling, a narrow gap in r²SCAN+rVV10 of a compound of Sb, Te, Hg or Tl can be too wide as well as too narrow.", "With spin–orbit coupling a gap in r²SCAN+rVV10 is usually too narrow, so it needn't be nearer the real one than the gap without."], "caution": "Some of these results are doubtful; see the notes after them.", "structure": {"cell": {"a": 4.329, "c": 18.37}, "sites": [["Ga", "4e", 0, 0, 0.3328], ["Al", "2a", 0, 0, 0], ["Sb", "2c", 0, 0.5, 0.25], ["Sb", "4f", 0, 0.5, 0.584]], "relaxed_in": "r²SCAN+rVV10", "starting_structure": "a guess, made by putting other elements into another crystal's structure, and relaxing or resizing it with learned potentials"}, "values": {"host_band_gap_eV": 1.18, "p_type_limit_above_valence_band_eV": -0.71, "n_type_limit_below_conduction_band_eV": -0.01, "growth_for_these_limits": "the best for each doping"}, "ground_state": {"method": "r²SCAN+rVV10", "program": "our DFT code", "energy_above_hull_meV_per_atom": 3, "magnetic_order": "none"}, "notes_on_the_results": {"notes": ["Aligned by the mean electrostatic potential, HSE06's valence-band top lies 0.16 eV below r²SCAN+rVV10's, and its conduction-band bottom 0.19 eV above r²SCAN+rVV10's, whose gap is 0.83 eV with the supercell's settings. These values leave out spin–orbit coupling, which narrows the ground state's gap by 0.21 eV. The chemical potentials are bounded by the crystal's competing phases, calculated in our DFT code with r²SCAN+rVV10 at 0 K. Any lower form of its own formula is ignored. These energies put the crystal 3 meV per atom above its competing phases of other formulas, which is within the functional's error, so it is taken as level with them, which narrows the chemical potentials' range or fixes them.", "p-type limit: −0.71 eV, counted from the valence-band top into the gap, and so inside the band. Only with the Fermi level there would Sb on Al (2+) cost nothing. This is with chemical potentials, counted from the elements at 0 K, of 0.00 eV for Ga, −0.06 eV for Al and −0.41 eV for Sb, in equilibrium with elemental Ga, solid AlSb from the Materials Project and solid GaSb from the Materials Project.", "In that growth, with the Fermi level at the valence-band top, the formation energies, in the order in which the donors would pin it, are 1.41 eV for Sb on Al (2+), 1.46 eV for Sb on Ga (2+), 2.59 eV for interstitial Al (3+), 2.16 eV for interstitial Al (2+, spin 1/2), 3.40 eV for interstitial Sb (3+), 1.45 eV for interstitial Ga (+), 3.44 eV for interstitial Sb (2+, spin 1/2), 1.74 eV for Sb on Al (+, spin 1/2), 1.78 eV for Sb on Ga (+, spin 1/2), 1.98 eV for interstitial Al (+), 2.52 eV for the Sb vacancy (+) and 3.67 eV for interstitial Sb (+). Where a defect costs more at a greater charge, by these energies it never takes that charge with the Fermi level in the gap. Sb on Al (2+) has 4 Sb at 2.85 Å, where Al had 4 Sb at 2.66 Å.", "n-type limit: −0.01 eV, counted from the conduction-band bottom into the gap, and so inside the band. Only with the Fermi level there would the Al vacancy (3−) and Ga on Sb (2−) cost nothing. By HSE06's edges that is too near the edge to tell whether n-type doping is hindered. This is with chemical potentials, counted from the elements at 0 K, of −0.29 eV for Ga, −0.35 eV for Al and −0.12 eV for Sb, in equilibrium with solid AlSb from the Materials Project and solid GaSb from the Materials Project.", "In that growth, with the Fermi level at the conduction-band bottom, the formation energies, in the order in which the acceptors would pin it, are 0.02 eV for the Al vacancy (3−), 0.02 eV for Ga on Sb (2−), 0.06 eV for the Ga vacancy (3−), 0.46 eV for Al on Sb (2−), 0.52 eV for the Al vacancy (2−, spin 1/2), 0.57 eV for the Ga vacancy (2−, spin 1/2), 1.12 eV for the Sb vacancy (3−), 1.76 eV for the Sb vacancy (4−, spin 1/2), 0.64 eV for Ga on Al (−, spin 1/2), 1.50 eV for Ga on Al (2−), 0.77 eV for Ga on Sb (−, spin 1/2), 2.04 eV for the Sb vacancy (2−, spin 1/2), 3.16 eV for interstitial Sb (3−), 1.20 eV for Al on Sb (−, spin 1/2), 3.11 eV for interstitial Sb (2−, spin 1/2), 2.24 eV for the Sb vacancy (−) and 2.98 eV for interstitial Sb (−). Where a defect costs more at a greater charge, by these energies it never takes that charge with the Fermi level in the gap. Around the Al vacancy (3−), its 4 nearest Sb (at first 2.66 Å away) move by 0.2 to 0.5 Å inwards.", "The Sb vacancy (3+), the Sb vacancy (2+), interstitial Ga (3+) and interstitial Ga (2+) are left out, since each doesn't hold that charge here, and takes electrons from the valence band or from distant atoms. Whether a defect holds a charge was tested only in PBEsol or r²SCAN, so a state that is left out might be held with the Fermi level between r²SCAN's band edge and HSE06's. The p-type limit lies beyond r²SCAN's own band edge, so such a state could pin the Fermi level sooner. A hole or an electron in a wide orbital that is made of a band's own states is taken to move with that band's edge from r²SCAN to HSE06. The formation energies above include that change, which is 0.33 eV for interstitial Al (3+), 0.16 eV for interstitial Al (2+, spin 1/2), 0.16 eV for the Ga vacancy (2−, spin 1/2), 0.16 eV for the Al vacancy (2−, spin 1/2), 0.16 eV for Ga on Sb (−, spin 1/2), 0.38 eV for Ga on Al (2−), 0.19 eV for Ga on Al (−, spin 1/2) and 0.16 eV for Al on Sb (−, spin 1/2). Far inside a band, a charge state that wasn't calculated can form first. So may one that the defect doesn't hold at the band's edge. Such a limit can therefore be too hopeful, by up to about 1 eV."]}, "run_times": {"this_property": ["Our DFT code, r²SCAN single point, 2 runs (6 atoms): 6 s (64 k-points) and 9 s (243 k-points) on 4 vCPUs (AMD EPYC).", "Our DFT code, r²SCAN single point with band energies, 3 runs (6 atoms, 147 k-points): from 7 s (bands at 4 k-points) to 14 s (bands at 92 k-points) on 4 vCPUs (AMD EPYC), summing to 29 s.", "Our DFT code, HSE06 single point with band energies (6 atoms, 147 k-points, bands at 3 k-points): 72 s on 16 vCPUs (AMD EPYC).", "Our DFT code, r²SCAN DFPT Γ-point phonons, permittivity and Born charges with their ground state (6 atoms, 147 k-points, 1,176-point k-mesh for the density and further k-points of its own for the field's response): 53 s on 16 vCPUs (AMD EPYC).", "pydefect, finite-size charge corrections, 86 runs: 1 to 3 s each on 4 vCPUs, summing to 2.9 min.", "Its runs, timed or not, include those on the perfect crystal, and any on an element, but not those behind its hull of competing phases."]}}